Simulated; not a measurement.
{"material": "amorphous Zr₀.₈Si₀.₂O₁.₇₁N₀.₁₉ on 4H-SiC", "family": "amorphous insulators on GaN and silicon carbide", "design": {"channel": "4H-SiC", "host": "Zr", "guest": "Si", "share": 0.2, "nitrogen": 0.1}, "what": "one periodic stack of amorphous Zr₀.₈Si₀.₂O₁.₇₁N₀.₁₉ and 4H-SiC(0001), with two interfaces", "formula": "Zr28C120H24N8O70Si127", "method": "Quenched from the melt with the learned potential PET-MAD, and partly relaxed in r²SCAN with the channel's inner planes held. The barriers use this stack's line-up, HSE06 edges for the channel, and dielectric-dependent PBE0 edges for the vibrating glass. The channel is two mirrored halves, whose backs are capped with hydrogen and face each other across a gap.", "check_against_measurements": {"summary": "Barriers for holes were compared with 18 photoemission values from three groups, mostly of simple oxides on GaN. A change of insulator within one group's values was 0.63 eV off, against 1.03 eV for predicting no change, but among the metal oxides alone it was hardly better than predicting no change. Barriers for electrons failed the same check (1.6 eV off, no better than no change), and oxynitrides, the interface's own dipole and the other properties are unchecked.", "properties": {"barrier for holes": {"bar": "missed, with an error in a change of 0.63 eV, where 0.5 was allowed and predicting no change gives 1.03", "least_change_taken_as_resolved": "0.65 eV"}}, "failed": {"barrier for electrons": "an error in a change of 1.63 eV, against a bar of 0.50 and 1.60 for predicting no change"}}, "known_limit": "Against 12 measured cases on GaN and SiC, ten of this method's conduction edges were within about 0.8 eV, as often high as low. MgO's was about 3 eV too low, and that of an oxide of Al and Ti 1.5 eV too high. So a change in the barrier for electrons between insulators was no better than predicting none.", "caveats": ["By our own rule, a cell is partly crystallised if its cations' strongest Bragg peak is over half a perfect crystal's. Glassy ones have 0.15 to 0.4 of it, and some lie between.", "The hybrid's gaps of these glasses can miss those of real films by about 2 eV either way. Silica's is 9.9 eV against a measured 8.9 (Afanas'ev and Stesmans, 2000), and MgO's barriers on GaN are 2.3 eV for holes and 0.1 for electrons, against a measured 1.2 and 2.8 (Supardan and colleagues, 2019)."], "quench_ps": 13.8, "partly_crystallised": false, "strongest_bragg_peak_of_the_cations": 0.231, "barriers_ev": {"electrons": 0.054, "holes": 1.99}, "r2scan_gap_at_one_k_point_ev": 2.283, "largest_force_left_ev_angstrom": 0.048, "structure_from_learned_potential": {"lattice_angstrom": [[9.228, 5.328, 0.0], [-9.228, 5.328, 0.0], [0.0, 0.0, 45.053]], "sites_fractional": [["Si", 0.0031, 0.5095, 0.6114], ["Si", 0.1635, 0.8399, 0.6083], ["Si", 0.9997, 0.0053, 0.6084], ["Si", 0.1677, 0.3402, 0.6093], ["Si", 0.3374, 0.6709, 0.6081], ["Si", 0.3347, 0.1695, 0.6081], ["Si", 0.5, 0.4996, 0.606], ["Si", 0.6673, 0.8383, 0.6068], ["Si", 0.4977, 0.0037, 0.6098], ["Si", 0.667, 0.3354, 0.6077], ["Si", 0.8313, 0.6686, 0.6087], ["Si", 0.8315, 0.1697, 0.6086], ["C", 0.1687, 0.6721, 0.5957], ["C", 0.332, 0.0025, 0.5943], ["C", 0.168, 0.1723, 0.5951], ["C", 0.3331, 0.5024, 0.5941], ["C", 0.4997, 0.8381, 0.5943], ["C", 0.5004, 0.3341, 0.5933], ["C", 0.6663, 0.6689, 0.5938], ["C", 0.8343, 0.0052, 0.594], ["C", 0.6658, 0.1678, 0.5946], ["C", 0.8357, 0.5035, 0.5952], ["C", 0.9967, 0.8366, 0.5944], ["C", 0.0001, 0.3395, 0.596], ["Si", 0.1668, 0.6674, 0.553], ["Si", 0.3332, 0.0002, 0.5526], ["Si", 0.1669, 0.1678, 0.5528], ["Si", 0.3328, 0.5, 0.5522], ["Si", 0.4995, 0.8344, 0.5524], ["Si", 0.5, 0.333, 0.5519], ["Si", 0.6669, 0.667, 0.5521], ["Si", 0.8336, 0.0011, 0.5523], ["Si", 0.6663, 0.1664, 0.5526], ["Si", 0.8343, 0.5005, 0.5529], ["Si", 0.9993, 0.8339, 0.5525], ["Si", 0.9999, 0.3348, 0.5532], ["C", 0.1667, 0.5, 0.5385], ["C", 0.3333, 0.8333, 0.5385], ["C", 0.1667, 1.0, 0.5385], ["C", 0.3333, 0.3333, 0.5385], ["C", 0.5, 0.6667, 0.5385], ["C", 0.5, 0.1667, 0.5385], ["C", 0.6667, 0.5, 0.5385], ["C", 0.8333, 0.8333, 0.5385], ["C", 0.6667, 1.0, 0.5385], ["C", 0.8333, 0.3333, 0.5385], ["C", 0.0, 0.6667, 0.5385], ["C", 0.0, 0.1667, 0.5385], ["Si", 0.1667, 0.5, 0.4965], ["Si", 0.3333, 0.8333, 0.4965], ["Si", 0.1667, 1.0, 0.4965], ["Si", 0.3333, 0.3333, 0.4965], ["Si", 0.5, 0.6667, 0.4965], ["Si", 0.5, 0.1667, 0.4965], ["Si", 0.6667, 0.5, 0.4965], ["Si", 0.8333, 0.8333, 0.4965], ["Si", 0.6667, 1.0, 0.4965], ["Si", 0.8333, 0.3333, 0.4965], ["Si", 0.0, 0.6667, 0.4965], ["Si", 0.0, 0.1667, 0.4965], ["C", 0.1667, 0.6667, 0.4825], ["C", 0.3333, 0.0, 0.4825], ["C", 0.1667, 0.1667, 0.4825], ["C", 0.3333, 0.5, 0.4825], ["C", 0.5, 0.8333, 0.4825], ["C", 0.5, 0.3333, 0.4825], ["C", 0.6667, 0.6667, 0.4825], ["C", 0.8333, 0.0, 0.4825], ["C", 0.6667, 0.1667, 0.4825], ["C", 0.8333, 0.5, 0.4825], ["C", 0.0, 0.8333, 0.4825], ["C", 0.0, 0.3333, 0.4825], ["Si", 0.1667, 0.6667, 0.4406], ["Si", 0.3333, 0.0, 0.4406], ["Si", 0.1667, 0.1667, 0.4406], ["Si", 0.3333, 0.5, 0.4406], ["Si", 0.5, 0.8333, 0.4406], ["Si", 0.5, 0.3333, 0.4406], ["Si", 0.6667, 0.6667, 0.4406], ["Si", 0.8333, 0.0, 0.4406], ["Si", 0.6667, 0.1667, 0.4406], ["Si", 0.8333, 0.5, 0.4406], ["Si", 0.0, 0.8333, 0.4406], ["Si", 0.0, 0.3333, 0.4406], ["C", 1.0, 0.5, 0.4268], ["C", 0.1667, 0.8333, 0.4268], ["C", 0.0, 0.0, 0.4268], ["C", 0.1667, 0.3333, 0.4268], ["C", 0.3333, 0.6667, 0.4268], ["C", 0.3333, 0.1667, 0.4268], ["C", 0.5, 0.5, 0.4268], ["C", 0.6667, 0.8333, 0.4268], ["C", 0.5, 1.0, 0.4268], ["C", 0.6667, 0.3333, 0.4268], ["C", 0.8333, 0.6667, 0.4268], ["C", 0.8333, 0.1667, 0.4268], ["Si", 1.0, 0.5, 0.3847], ["Si", 0.1667, 0.8333, 0.3847], ["Si", 0.0, 0.0, 0.3847], ["Si", 0.1667, 0.3333, 0.3847], ["Si", 0.3333, 0.6667, 0.3847], ["Si", 0.3333, 0.1667, 0.3847], ["Si", 0.5, 0.5, 0.3847], ["Si", 0.6667, 0.8333, 0.3847], ["Si", 0.5, 1.0, 0.3847], ["Si", 0.6667, 0.3333, 0.3847], ["Si", 0.8333, 0.6667, 0.3847], ["Si", 0.8333, 0.1667, 0.3847], ["C", 0.1667, 0.6667, 0.3707], ["C", 0.3333, 0.0, 0.3707], ["C", 0.1667, 0.1667, 0.3707], ["C", 0.3333, 0.5, 0.3707], ["C", 0.5, 0.8333, 0.3707], ["C", 0.5, 0.3333, 0.3707], ["C", 0.6667, 0.6667, 0.3707], ["C", 0.8333, 0.0, 0.3707], ["C", 0.6667, 0.1667, 0.3707], ["C", 0.8333, 0.5, 0.3707], ["C", 0.0, 0.8333, 0.3707], ["C", 0.0, 0.3333, 0.3707], ["H", 0.1667, 0.6667, 0.347], ["H", 0.3333, 0.0, 0.347], ["H", 0.1667, 0.1667, 0.347], ["H", 0.3333, 0.5, 0.347], ["H", 0.5, 0.8333, 0.347], ["H", 0.5, 0.3333, 0.347], ["H", 0.6667, 0.6667, 0.347], ["H", 0.8333, 0.0, 0.347], ["H", 0.6667, 0.1667, 0.347], ["H", 0.8333, 0.5, 0.347], ["H", 0.0, 0.8333, 0.347], ["H", 0.0, 0.3333, 0.347], ["Si", 0.9999, 0.5048, 0.0002], ["Si", 0.1682, 0.8366, 0.9996], ["Si", 0.9999, 0.0024, 0.9985], ["Si", 0.1686, 0.3331, 0.0009], ["Si", 0.3307, 0.6642, 0.999], ["Si", 0.335, 0.1671, 0.0008], ["Si", 0.4972, 0.4996, 0.9996], ["Si", 0.6699, 0.837, 0.9979], ["Si", 0.5003, 0.9996, 0.9996], ["Si", 0.6706, 0.3397, 0.9996], ["Si", 0.8362, 0.6713, 0.9991], ["Si", 0.832, 0.1671, 0.9993], ["C", 0.1675, 0.6691, 0.0138], ["C", 0.3346, 0.0009, 0.0139], ["C", 0.167, 0.1663, 0.0136], ["C", 0.3327, 0.5003, 0.0142], ["C", 0.5001, 0.8318, 0.0122], ["C", 0.5006, 0.335, 0.0141], ["C", 0.6663, 0.6683, 0.0125], ["C", 0.8341, 0.0018, 0.0136], ["C", 0.6672, 0.1688, 0.0134], ["C", 0.8355, 0.5044, 0.0141], ["C", 0.0017, 0.8377, 0.0133], ["C", 0.0005, 0.3356, 0.0127], ["Si", 0.1668, 0.6672, 0.0557], ["Si", 0.3336, 0.0001, 0.0559], ["Si", 0.1665, 0.1662, 0.0558], ["Si", 0.3335, 0.5002, 0.056], ["Si", 0.5002, 0.8329, 0.0551], ["Si", 0.5003, 0.3337, 0.0558], ["Si", 0.6666, 0.6672, 0.0551], ["Si", 0.8332, 0.9999, 0.0555], ["Si", 0.6668, 0.167, 0.0555], ["Si", 0.8338, 0.5009, 0.0558], ["Si", 0.0001, 0.8342, 0.0554], ["Si", 0.9998, 0.3337, 0.0555], ["C", 0.1667, 0.5, 0.0697], ["C", 0.3333, 0.8333, 0.0697], ["C", 0.1667, 1.0, 0.0697], ["C", 0.3333, 0.3333, 0.0697], ["C", 0.5, 0.6667, 0.0697], ["C", 0.5, 0.1667, 0.0697], ["C", 0.6667, 0.5, 0.0697], ["C", 0.8333, 0.8333, 0.0697], ["C", 0.6667, 1.0, 0.0697], ["C", 0.8333, 0.3333, 0.0697], ["C", 0.0, 0.6667, 0.0697], ["C", 0.0, 0.1667, 0.0697], ["Si", 0.1667, 0.5, 0.1118], ["Si", 0.3333, 0.8333, 0.1118], ["Si", 0.1667, 1.0, 0.1118], ["Si", 0.3333, 0.3333, 0.1118], ["Si", 0.5, 0.6667, 0.1118], ["Si", 0.5, 0.1667, 0.1118], ["Si", 0.6667, 0.5, 0.1118], ["Si", 0.8333, 0.8333, 0.1118], ["Si", 0.6667, 1.0, 0.1118], ["Si", 0.8333, 0.3333, 0.1118], ["Si", 0.0, 0.6667, 0.1118], ["Si", 0.0, 0.1667, 0.1118], ["C", 0.1667, 0.6667, 0.1258], ["C", 0.3333, 0.0, 0.1258], ["C", 0.1667, 0.1667, 0.1258], ["C", 0.3333, 0.5, 0.1258], ["C", 0.5, 0.8333, 0.1258], ["C", 0.5, 0.3333, 0.1258], ["C", 0.6667, 0.6667, 0.1258], ["C", 0.8333, 0.0, 0.1258], ["C", 0.6667, 0.1667, 0.1258], ["C", 0.8333, 0.5, 0.1258], ["C", 0.0, 0.8333, 0.1258], ["C", 0.0, 0.3333, 0.1258], ["Si", 0.1667, 0.6667, 0.1677], ["Si", 0.3333, 0.0, 0.1677], ["Si", 0.1667, 0.1667, 0.1677], ["Si", 0.3333, 0.5, 0.1677], ["Si", 0.5, 0.8333, 0.1677], ["Si", 0.5, 0.3333, 0.1677], ["Si", 0.6667, 0.6667, 0.1677], ["Si", 0.8333, 0.0, 0.1677], ["Si", 0.6667, 0.1667, 0.1677], ["Si", 0.8333, 0.5, 0.1677], ["Si", 0.0, 0.8333, 0.1677], ["Si", 0.0, 0.3333, 0.1677], ["C", 1.0, 0.5, 0.1815], ["C", 0.1667, 0.8333, 0.1815], ["C", 0.0, 0.0, 0.1815], ["C", 0.1667, 0.3333, 0.1815], ["C", 0.3333, 0.6667, 0.1815], ["C", 0.3333, 0.1667, 0.1815], ["C", 0.5, 0.5, 0.1815], ["C", 0.6667, 0.8333, 0.1815], ["C", 0.5, 1.0, 0.1815], ["C", 0.6667, 0.3333, 0.1815], ["C", 0.8333, 0.6667, 0.1815], ["C", 0.8333, 0.1667, 0.1815], ["Si", 1.0, 0.5, 0.2235], ["Si", 0.1667, 0.8333, 0.2235], ["Si", 0.0, 0.0, 0.2235], ["Si", 0.1667, 0.3333, 0.2235], ["Si", 0.3333, 0.6667, 0.2235], ["Si", 0.3333, 0.1667, 0.2235], ["Si", 0.5, 0.5, 0.2235], ["Si", 0.6667, 0.8333, 0.2235], ["Si", 0.5, 1.0, 0.2235], ["Si", 0.6667, 0.3333, 0.2235], ["Si", 0.8333, 0.6667, 0.2235], ["Si", 0.8333, 0.1667, 0.2235], ["C", 0.1667, 0.6667, 0.2375], ["C", 0.3333, 0.0, 0.2375], ["C", 0.1667, 0.1667, 0.2375], ["C", 0.3333, 0.5, 0.2375], ["C", 0.5, 0.8333, 0.2375], ["C", 0.5, 0.3333, 0.2375], ["C", 0.6667, 0.6667, 0.2375], ["C", 0.8333, 0.0, 0.2375], ["C", 0.6667, 0.1667, 0.2375], ["C", 0.8333, 0.5, 0.2375], ["C", 0.0, 0.8333, 0.2375], ["C", 0.0, 0.3333, 0.2375], ["H", 0.1667, 0.6667, 0.2613], ["H", 0.3333, 0.0, 0.2613], ["H", 0.1667, 0.1667, 0.2613], ["H", 0.3333, 0.5, 0.2613], ["H", 0.5, 0.8333, 0.2613], ["H", 0.5, 0.3333, 0.2613], ["H", 0.6667, 0.6667, 0.2613], ["H", 0.8333, 0.0, 0.2613], ["H", 0.6667, 0.1667, 0.2613], ["H", 0.8333, 0.5, 0.2613], ["H", 0.0, 0.8333, 0.2613], ["H", 0.0, 0.3333, 0.2613], ["O", 0.5249, 0.7369, 0.7651], ["O", 0.0788, 0.1612, 0.7103], ["Zr", 0.4851, 0.1588, 0.7383], ["Zr", 0.658, 0.1146, 0.6803], ["O", 0.9673, 0.2469, 0.7567], ["Zr", 0.0775, 0.3226, 0.8716], ["O", 0.1768, 0.3322, 0.9638], ["O", 0.5929, 0.155, 0.9019], ["O", 0.6275, 0.3666, 0.7528], ["O", 0.897, 0.5658, 0.7155], ["N", 0.4712, 0.0014, 0.7726], ["Zr", 0.0101, 0.1767, 0.6706], ["O", 0.3057, 0.4176, 0.751], ["O", 0.6599, 0.3316, 0.6437], ["O", 0.4306, 0.4111, 0.854], ["O", 0.4894, 0.3317, 0.9169], ["N", 0.4915, 0.0085, 0.648], ["O", 0.2596, 0.0512, 0.8211], ["O", 0.6626, 0.8361, 0.6425], ["Zr", 0.4436, 0.0251, 0.8153], ["O", 0.0364, 0.1328, 0.8534], ["O", 0.4528, 0.6764, 0.8298], ["O", 0.8319, 0.5657, 0.9066], ["O", 0.7054, 0.5057, 0.841], ["O", 0.8306, 0.1582, 0.9626], ["Si", 0.5346, 0.4003, 0.8286], ["O", 0.0216, 0.5365, 0.6482], ["Zr", 0.5344, 0.978, 0.8812], ["Zr", 0.8055, 0.5444, 0.7542], ["Zr", 0.8528, 0.4377, 0.828], ["O", 0.9373, 0.8354, 0.7005], ["O", 0.3381, 0.1679, 0.9636], ["O", 0.8395, 0.136, 0.7026], ["Si", 0.2831, 0.6205, 0.8222], ["Zr", 0.4906, 0.573, 0.7332], ["O", 0.9203, 0.479, 0.7837], ["O", 0.1174, 0.6024, 0.9081], ["O", 0.0733, 0.8109, 0.8916], ["Zr", 0.8188, 0.9703, 0.8556], ["Zr", 0.6636, 0.5221, 0.9371], ["O", 0.7267, 0.9916, 0.8939], ["O", 0.1613, 0.3484, 0.6466], ["O", 0.8588, 0.9664, 0.7422], ["Zr", 0.1436, 0.0062, 0.8684], ["O", 0.1505, 0.8526, 0.6444], ["Zr", 0.8338, 0.6885, 0.873], ["Si", 0.9243, 0.8631, 0.8036], ["O", 0.4991, 0.4917, 0.6425], ["N", 0.4784, 0.9857, 0.7093], ["Zr", 0.5272, 0.1785, 0.9408], ["O", 0.8308, 0.1681, 0.6456], ["Zr", 0.8406, 0.0162, 0.9366], ["Zr", 0.1952, 0.7285, 0.8709], ["Zr", 0.4641, 0.5979, 0.8758], ["O", 0.9956, 0.0133, 0.9616], ["Zr", 0.1988, 0.5787, 0.6816], ["Zr", 0.0112, 0.6922, 0.936], ["Zr", 0.0927, 0.4696, 0.7564], ["O", 0.0016, 0.0244, 0.6446], ["Zr", 0.5357, 0.6716, 0.6692], ["N", 0.6736, 0.353, 0.9617], ["Si", 0.9415, 0.1346, 0.731], ["O", 0.2079, 0.5364, 0.8542], ["O", 0.9077, 0.3103, 0.8489], ["O", 0.4038, 0.7578, 0.8859], ["O", 0.1633, 0.8325, 0.9633], ["O", 0.3439, 0.1715, 0.6446], ["O", 0.6901, 0.8576, 0.9611], ["O", 0.6753, 0.8096, 0.7005], ["O", 0.6867, 0.7466, 0.8501], ["O", 0.2719, 0.767, 0.8239], ["O", 0.0854, 0.4333, 0.7106], ["Si", 0.8083, 0.829, 0.7204], ["O", 0.7276, 0.6798, 0.7408], ["O", 0.8318, 0.6651, 0.645], ["O", 0.6391, 0.2716, 0.6987], ["O", 0.9066, 0.9056, 0.8886], ["O", 0.3642, 0.1576, 0.6999], ["O", 0.3081, 0.6377, 0.963], ["O", 0.3168, 0.1381, 0.7623], ["O", 0.9736, 0.8609, 0.8378], ["O", 0.2095, 0.6864, 0.7504], ["O", 0.0557, 0.9606, 0.7819], ["O", 0.208, 0.244, 0.7989], ["O", 0.1847, 0.7567, 0.6912], ["O", 0.2013, 0.1445, 0.9005], ["Zr", 0.302, 0.29, 0.932], ["Zr", 0.3219, 0.9748, 0.6752], ["N", 0.2224, 0.4992, 0.7953], ["O", 0.8201, 0.6966, 0.7928], ["O", 0.01, 0.2787, 0.9118], ["O", 0.6032, 0.0059, 0.8394], ["N", 0.4962, 0.4781, 0.7975], ["Zr", 0.511, 0.3273, 0.6726], ["Si", 0.2127, 0.0993, 0.7901], ["Si", 0.3137, 0.4083, 0.7875], ["O", 0.4856, 0.4902, 0.963], ["O", 0.3516, 0.6598, 0.6447], ["O", 0.4966, 0.0034, 0.9635], ["O", 0.81, 0.9242, 0.807], ["N", 0.3936, 0.6474, 0.7051], ["N", 0.8429, 0.6718, 0.9612], ["Zr", 0.1542, 0.4844, 0.9377], ["O", 0.3266, 0.9568, 0.8677], ["O", 0.9821, 0.6119, 0.8496], ["O", 0.6312, 0.6308, 0.9002], ["Zr", 0.4129, 0.829, 0.7431], ["Zr", 0.9691, 0.6919, 0.6784], ["Zr", 0.6188, 0.7108, 0.8021], ["O", 0.5522, 0.2574, 0.8214], ["O", 0.0073, 0.5163, 0.9627], ["O", 0.548, 0.5051, 0.6962], ["O", 0.2942, 0.4568, 0.9054]]}, "structure_after_r2scan": {"lattice_angstrom": [[9.228, 5.328, 0.0], [-9.228, 5.328, 0.0], [0.0, 0.0, 45.053]], "sites_fractional": [["Si", 0.0005, 0.5024, 0.6101], ["Si", 0.1613, 0.8337, 0.6084], ["Si", 0.9995, 0.0029, 0.609], ["Si", 0.1662, 0.3362, 0.6093], ["Si", 0.337, 0.6663, 0.608], ["Si", 0.3327, 0.1655, 0.608], ["Si", 0.4978, 0.4934, 0.6061], ["Si", 0.6654, 0.8352, 0.6082], ["Si", 0.4954, 0.9993, 0.6094], ["Si", 0.6678, 0.3338, 0.6073], ["Si", 0.8305, 0.6653, 0.6089], ["Si", 0.8308, 0.1655, 0.6095], ["C", 0.1679, 0.6676, 0.5957], ["C", 0.3295, 0.9981, 0.5944], ["C", 0.1669, 0.1694, 0.5952], ["C", 0.332, 0.4983, 0.594], ["C", 0.4991, 0.8346, 0.5945], ["C", 0.4996, 0.3298, 0.5931], ["C", 0.6646, 0.6661, 0.5947], ["C", 0.8326, 0.0008, 0.5948], ["C", 0.6653, 0.1649, 0.595], ["C", 0.8352, 0.5013, 0.5947], ["C", 0.9961, 0.834, 0.5948], ["C", 0.9982, 0.334, 0.5959], ["Si", 0.1669, 0.6668, 0.553], ["Si", 0.3327, 0.9995, 0.5525], ["Si", 0.1668, 0.1674, 0.5528], ["Si", 0.3325, 0.4992, 0.5522], ["Si", 0.4996, 0.8338, 0.5525], ["Si", 0.4997, 0.3323, 0.5519], ["Si", 0.6667, 0.6668, 0.5525], ["Si", 0.8331, 0.0001, 0.5527], ["Si", 0.6664, 0.1658, 0.5528], ["Si", 0.8341, 0.5003, 0.5527], ["Si", 0.9991, 0.8336, 0.5527], ["Si", 0.9994, 0.3334, 0.5531], ["C", 0.1667, 0.5, 0.5385], ["C", 0.3333, 0.8333, 0.5385], ["C", 0.1667, 1.0, 0.5385], ["C", 0.3333, 0.3333, 0.5385], ["C", 0.5, 0.6667, 0.5385], ["C", 0.5, 0.1667, 0.5385], ["C", 0.6667, 0.5, 0.5385], ["C", 0.8333, 0.8333, 0.5385], ["C", 0.6667, 1.0, 0.5385], ["C", 0.8333, 0.3333, 0.5385], ["C", 0.0, 0.6667, 0.5385], ["C", 0.0, 0.1667, 0.5385], ["Si", 0.1667, 0.5, 0.4965], ["Si", 0.3333, 0.8333, 0.4965], ["Si", 0.1667, 1.0, 0.4965], ["Si", 0.3333, 0.3333, 0.4965], ["Si", 0.5, 0.6667, 0.4965], ["Si", 0.5, 0.1667, 0.4965], ["Si", 0.6667, 0.5, 0.4965], ["Si", 0.8333, 0.8333, 0.4965], ["Si", 0.6667, 1.0, 0.4965], ["Si", 0.8333, 0.3333, 0.4965], ["Si", 0.0, 0.6667, 0.4965], ["Si", 0.0, 0.1667, 0.4965], ["C", 0.1667, 0.6667, 0.4825], ["C", 0.3333, 0.0, 0.4825], ["C", 0.1667, 0.1667, 0.4825], ["C", 0.3333, 0.5, 0.4825], ["C", 0.5, 0.8333, 0.4825], ["C", 0.5, 0.3333, 0.4825], ["C", 0.6667, 0.6667, 0.4825], ["C", 0.8333, 0.0, 0.4825], ["C", 0.6667, 0.1667, 0.4825], ["C", 0.8333, 0.5, 0.4825], ["C", 0.0, 0.8333, 0.4825], ["C", 0.0, 0.3333, 0.4825], ["Si", 0.1667, 0.6667, 0.4406], ["Si", 0.3333, 0.0, 0.4406], ["Si", 0.1667, 0.1667, 0.4406], ["Si", 0.3333, 0.5, 0.4406], ["Si", 0.5, 0.8333, 0.4406], ["Si", 0.5, 0.3333, 0.4406], ["Si", 0.6667, 0.6667, 0.4406], ["Si", 0.8333, 0.0, 0.4406], ["Si", 0.6667, 0.1667, 0.4406], ["Si", 0.8333, 0.5, 0.4406], ["Si", 0.0, 0.8333, 0.4406], ["Si", 0.0, 0.3333, 0.4406], ["C", 1.0, 0.5, 0.4268], ["C", 0.1667, 0.8333, 0.4268], ["C", 0.0, 0.0, 0.4268], ["C", 0.1667, 0.3333, 0.4268], ["C", 0.3333, 0.6667, 0.4268], ["C", 0.3333, 0.1667, 0.4268], ["C", 0.5, 0.5, 0.4268], ["C", 0.6667, 0.8333, 0.4268], ["C", 0.5, 1.0, 0.4268], ["C", 0.6667, 0.3333, 0.4268], ["C", 0.8333, 0.6667, 0.4268], ["C", 0.8333, 0.1667, 0.4268], ["Si", 1.0, 0.5, 0.3847], ["Si", 0.1667, 0.8333, 0.3847], ["Si", 0.0, 0.0, 0.3847], ["Si", 0.1667, 0.3333, 0.3847], ["Si", 0.3333, 0.6667, 0.3847], ["Si", 0.3333, 0.1667, 0.3847], ["Si", 0.5, 0.5, 0.3847], ["Si", 0.6667, 0.8333, 0.3847], ["Si", 0.5, 1.0, 0.3847], ["Si", 0.6667, 0.3333, 0.3847], ["Si", 0.8333, 0.6667, 0.3847], ["Si", 0.8333, 0.1667, 0.3847], ["C", 0.1667, 0.6667, 0.3707], ["C", 0.3333, 0.0, 0.3707], ["C", 0.1667, 0.1667, 0.3707], ["C", 0.3333, 0.5, 0.3707], ["C", 0.5, 0.8333, 0.3707], ["C", 0.5, 0.3333, 0.3707], ["C", 0.6667, 0.6667, 0.3707], ["C", 0.8333, 0.0, 0.3707], ["C", 0.6667, 0.1667, 0.3707], ["C", 0.8333, 0.5, 0.3707], ["C", 0.0, 0.8333, 0.3707], ["C", 0.0, 0.3333, 0.3707], ["H", 0.1667, 0.6667, 0.347], ["H", 0.3333, 0.0, 0.347], ["H", 0.1667, 0.1667, 0.347], ["H", 0.3333, 0.5, 0.347], ["H", 0.5, 0.8333, 0.347], ["H", 0.5, 0.3333, 0.347], ["H", 0.6667, 0.6667, 0.347], ["H", 0.8333, 0.0, 0.347], ["H", 0.6667, 0.1667, 0.347], ["H", 0.8333, 0.5, 0.347], ["H", 0.0, 0.8333, 0.347], ["H", 0.0, 0.3333, 0.347], ["Si", 0.004, 0.5007, 1.0], ["Si", 0.1658, 0.832, 0.9987], ["Si", 0.0019, 0.0025, 0.9987], ["Si", 0.1688, 0.3331, 0.0012], ["Si", 0.3364, 0.6689, 0.0006], ["Si", 0.3325, 0.164, 0.0015], ["Si", 0.5, 0.5015, 0.0006], ["Si", 0.6711, 0.8347, 0.9988], ["Si", 0.4992, 0.9981, 0.0001], ["Si", 0.6671, 0.3328, 0.9988], ["Si", 0.8345, 0.6658, 0.9985], ["Si", 0.8317, 0.1648, 0.9995], ["C", 0.1687, 0.6679, 0.0138], ["C", 0.332, 0.9972, 0.014], ["C", 0.167, 0.1665, 0.014], ["C", 0.3334, 0.5007, 0.0144], ["C", 0.5035, 0.8336, 0.0133], ["C", 0.5, 0.3332, 0.0139], ["C", 0.6687, 0.6676, 0.0134], ["C", 0.8357, 0.001, 0.0136], ["C", 0.6669, 0.1662, 0.0135], ["C", 0.8358, 0.4994, 0.0131], ["C", 0.0006, 0.835, 0.0126], ["C", 0.0004, 0.3322, 0.0131], ["Si", 0.1669, 0.6671, 0.0557], ["Si", 0.3327, 0.9989, 0.0558], ["Si", 0.1663, 0.1663, 0.056], ["Si", 0.3333, 0.5001, 0.0561], ["Si", 0.5009, 0.8333, 0.0556], ["Si", 0.5002, 0.3333, 0.0557], ["Si", 0.6675, 0.6672, 0.0554], ["Si", 0.8337, 0.9998, 0.0556], ["Si", 0.6668, 0.1667, 0.0555], ["Si", 0.8336, 0.4997, 0.0553], ["Si", 0.9998, 0.8337, 0.0551], ["Si", 0.9996, 0.333, 0.0556], ["C", 0.1667, 0.5, 0.0697], ["C", 0.3333, 0.8333, 0.0697], ["C", 0.1667, 1.0, 0.0697], ["C", 0.3333, 0.3333, 0.0697], ["C", 0.5, 0.6667, 0.0697], ["C", 0.5, 0.1667, 0.0697], ["C", 0.6667, 0.5, 0.0697], ["C", 0.8333, 0.8333, 0.0697], ["C", 0.6667, 1.0, 0.0697], ["C", 0.8333, 0.3333, 0.0697], ["C", 0.0, 0.6667, 0.0697], ["C", 0.0, 0.1667, 0.0697], ["Si", 0.1667, 0.5, 0.1118], ["Si", 0.3333, 0.8333, 0.1118], ["Si", 0.1667, 1.0, 0.1118], ["Si", 0.3333, 0.3333, 0.1118], ["Si", 0.5, 0.6667, 0.1118], ["Si", 0.5, 0.1667, 0.1118], ["Si", 0.6667, 0.5, 0.1118], ["Si", 0.8333, 0.8333, 0.1118], ["Si", 0.6667, 1.0, 0.1118], ["Si", 0.8333, 0.3333, 0.1118], ["Si", 0.0, 0.6667, 0.1118], ["Si", 0.0, 0.1667, 0.1118], ["C", 0.1667, 0.6667, 0.1258], ["C", 0.3333, 0.0, 0.1258], ["C", 0.1667, 0.1667, 0.1258], ["C", 0.3333, 0.5, 0.1258], ["C", 0.5, 0.8333, 0.1258], ["C", 0.5, 0.3333, 0.1258], ["C", 0.6667, 0.6667, 0.1258], ["C", 0.8333, 0.0, 0.1258], ["C", 0.6667, 0.1667, 0.1258], ["C", 0.8333, 0.5, 0.1258], ["C", 0.0, 0.8333, 0.1258], ["C", 0.0, 0.3333, 0.1258], ["Si", 0.1667, 0.6667, 0.1677], ["Si", 0.3333, 0.0, 0.1677], ["Si", 0.1667, 0.1667, 0.1677], ["Si", 0.3333, 0.5, 0.1677], ["Si", 0.5, 0.8333, 0.1677], ["Si", 0.5, 0.3333, 0.1677], ["Si", 0.6667, 0.6667, 0.1677], ["Si", 0.8333, 0.0, 0.1677], ["Si", 0.6667, 0.1667, 0.1677], ["Si", 0.8333, 0.5, 0.1677], ["Si", 0.0, 0.8333, 0.1677], ["Si", 0.0, 0.3333, 0.1677], ["C", 1.0, 0.5, 0.1815], ["C", 0.1667, 0.8333, 0.1815], ["C", 0.0, 0.0, 0.1815], ["C", 0.1667, 0.3333, 0.1815], ["C", 0.3333, 0.6667, 0.1815], ["C", 0.3333, 0.1667, 0.1815], ["C", 0.5, 0.5, 0.1815], ["C", 0.6667, 0.8333, 0.1815], ["C", 0.5, 1.0, 0.1815], ["C", 0.6667, 0.3333, 0.1815], ["C", 0.8333, 0.6667, 0.1815], ["C", 0.8333, 0.1667, 0.1815], ["Si", 1.0, 0.5, 0.2235], ["Si", 0.1667, 0.8333, 0.2235], ["Si", 0.0, 0.0, 0.2235], ["Si", 0.1667, 0.3333, 0.2235], ["Si", 0.3333, 0.6667, 0.2235], ["Si", 0.3333, 0.1667, 0.2235], ["Si", 0.5, 0.5, 0.2235], ["Si", 0.6667, 0.8333, 0.2235], ["Si", 0.5, 1.0, 0.2235], ["Si", 0.6667, 0.3333, 0.2235], ["Si", 0.8333, 0.6667, 0.2235], ["Si", 0.8333, 0.1667, 0.2235], ["C", 0.1667, 0.6667, 0.2375], ["C", 0.3333, 0.0, 0.2375], ["C", 0.1667, 0.1667, 0.2375], ["C", 0.3333, 0.5, 0.2375], ["C", 0.5, 0.8333, 0.2375], ["C", 0.5, 0.3333, 0.2375], ["C", 0.6667, 0.6667, 0.2375], ["C", 0.8333, 0.0, 0.2375], ["C", 0.6667, 0.1667, 0.2375], ["C", 0.8333, 0.5, 0.2375], ["C", 0.0, 0.8333, 0.2375], ["C", 0.0, 0.3333, 0.2375], ["H", 0.1667, 0.6667, 0.2613], ["H", 0.3333, 0.0, 0.2613], ["H", 0.1667, 0.1667, 0.2613], ["H", 0.3333, 0.5, 0.2613], ["H", 0.5, 0.8333, 0.2613], ["H", 0.5, 0.3333, 0.2613], ["H", 0.6667, 0.6667, 0.2613], ["H", 0.8333, 0.0, 0.2613], ["H", 0.6667, 0.1667, 0.2613], ["H", 0.8333, 0.5, 0.2613], ["H", 0.0, 0.8333, 0.2613], ["H", 0.0, 0.3333, 0.2613], ["O", 0.5105, 0.6839, 0.7647], ["O", 0.0677, 0.1131, 0.7105], ["Zr", 0.4835, 0.1122, 0.7375], ["Zr", 0.6496, 0.0623, 0.6797], ["O", 0.9553, 0.1968, 0.7562], ["Zr", 0.0611, 0.2698, 0.8711], ["O", 0.1766, 0.3363, 0.9637], ["O", 0.5601, 0.1057, 0.9015], ["O", 0.6308, 0.313, 0.7532], ["O", 0.8903, 0.519, 0.7134], ["N", 0.4631, 0.9484, 0.772], ["Zr", 0.0117, 0.1711, 0.673], ["O", 0.2951, 0.3699, 0.7494], ["O", 0.6674, 0.3358, 0.6433], ["O", 0.4212, 0.3556, 0.8529], ["O", 0.4475, 0.3049, 0.9199], ["N", 0.4858, 0.9984, 0.6477], ["O", 0.2541, 0.0028, 0.8199], ["O", 0.6559, 0.8335, 0.6447], ["Zr", 0.4346, 0.9707, 0.8151], ["O", 0.0294, 0.0855, 0.8529], ["O", 0.4408, 0.6211, 0.8285], ["O", 0.8192, 0.5308, 0.9075], ["O", 0.6956, 0.4527, 0.8396], ["O", 0.8295, 0.155, 0.9627], ["Si", 0.5251, 0.3458, 0.8273], ["O", 0.0133, 0.518, 0.6472], ["Zr", 0.5218, 0.9292, 0.8826], ["Zr", 0.8046, 0.496, 0.7526], ["Zr", 0.8412, 0.3836, 0.8259], ["O", 0.9307, 0.79, 0.7027], ["O", 0.3194, 0.1492, 0.9648], ["O", 0.8271, 0.0841, 0.7035], ["Si", 0.2712, 0.5661, 0.8206], ["Zr", 0.4813, 0.5279, 0.731], ["O", 0.9177, 0.4293, 0.7826], ["O", 0.1033, 0.5574, 0.9078], ["O", 0.0618, 0.7599, 0.8894], ["Zr", 0.8045, 0.9188, 0.855], ["Zr", 0.6449, 0.4992, 0.9372], ["O", 0.7224, 0.9571, 0.8938], ["O", 0.1598, 0.3469, 0.6469], ["O", 0.8485, 0.9157, 0.7437], ["Zr", 0.1359, 0.9544, 0.866], ["O", 0.1456, 0.8343, 0.6448], ["Zr", 0.8248, 0.6371, 0.8712], ["Si", 0.9187, 0.8084, 0.8022], ["O", 0.4936, 0.4766, 0.6425], ["N", 0.4676, 0.9349, 0.7086], ["Zr", 0.5011, 0.1583, 0.9391], ["O", 0.8308, 0.1596, 0.6467], ["Zr", 0.8388, 0.0125, 0.937], ["Zr", 0.1809, 0.6745, 0.8695], ["Zr", 0.4478, 0.5418, 0.8736], ["O", 0.0074, 0.0222, 0.9614], ["Zr", 0.1906, 0.5392, 0.6783], ["Zr", 0.9998, 0.6609, 0.936], ["Zr", 0.0904, 0.4154, 0.7539], ["O", 0.0045, 0.0249, 0.6452], ["Zr", 0.5342, 0.6505, 0.6681], ["N", 0.6546, 0.3293, 0.9607], ["Si", 0.9294, 0.0804, 0.7312], ["O", 0.1969, 0.4828, 0.8529], ["O", 0.8904, 0.2562, 0.8499], ["O", 0.3897, 0.7046, 0.8876], ["O", 0.151, 0.8153, 0.9623], ["O", 0.3399, 0.1632, 0.6445], ["O", 0.6922, 0.8516, 0.9624], ["O", 0.6636, 0.7619, 0.7028], ["O", 0.6749, 0.6966, 0.8481], ["O", 0.2603, 0.7123, 0.8226], ["O", 0.0778, 0.3762, 0.7055], ["Si", 0.799, 0.779, 0.7217], ["O", 0.7158, 0.6277, 0.7414], ["O", 0.829, 0.6576, 0.6453], ["O", 0.6338, 0.2212, 0.6974], ["O", 0.8927, 0.851, 0.8853], ["O", 0.3617, 0.1171, 0.7005], ["O", 0.3355, 0.6643, 0.9638], ["O", 0.3156, 0.0913, 0.7617], ["O", 0.9711, 0.8053, 0.8358], ["O", 0.1949, 0.6311, 0.7489], ["O", 0.0513, 0.9066, 0.7805], ["O", 0.1972, 0.1905, 0.7971], ["O", 0.1757, 0.7165, 0.6903], ["O", 0.1986, 0.0681, 0.9016], ["Zr", 0.2356, 0.219, 0.931], ["Zr", 0.3134, 0.9382, 0.6757], ["N", 0.212, 0.4442, 0.7939], ["O", 0.8147, 0.6413, 0.7918], ["O", 0.0153, 0.1879, 0.9115], ["O", 0.5889, 0.9493, 0.8404], ["N", 0.4859, 0.4231, 0.7965], ["Zr", 0.5108, 0.2916, 0.6719], ["Si", 0.2064, 0.0479, 0.7886], ["Si", 0.3047, 0.3551, 0.7859], ["O", 0.4987, 0.5074, 0.9644], ["O", 0.3523, 0.6529, 0.6447], ["O", 0.4899, 0.9984, 0.9642], ["O", 0.8039, 0.8689, 0.806], ["N", 0.3821, 0.6028, 0.7034], ["N", 0.8339, 0.6514, 0.9605], ["Zr", 0.2072, 0.5093, 0.9381], ["O", 0.3151, 0.9, 0.8659], ["O", 0.9677, 0.553, 0.8492], ["O", 0.616, 0.5875, 0.8978], ["Zr", 0.3992, 0.7776, 0.7422], ["Zr", 0.9623, 0.6551, 0.677], ["Zr", 0.6109, 0.658, 0.8007], ["O", 0.5451, 0.2034, 0.821], ["O", 0.0265, 0.5087, 0.9627], ["O", 0.5451, 0.4652, 0.6956], ["O", 0.2713, 0.4091, 0.9042]]}, "definitions": "The barrier for holes is the channel's valence edge less the insulator's, and that for electrons is the insulator's conduction edge less the channel's. By our own rule, the glass's valence edge passes over one filled level for every 20 anions, which in oxides usually puts it 0.2 to 0.7 eV under the highest, and with nitrogen can put it further. Its conduction edge passes over up to as many empty levels that are spread over fewer than ten atoms.", "run_times": ["r²SCAN and HSE06 on the channel's crystal (8 atoms): 8 s on 16 vCPUs (Intel Xeon).", "melt, quench and vibrations of the glass with PET-MAD, 6 runs (102 atoms): 1,343 to 1,429 s each on 4 vCPUs (AMD EPYC).", "r²SCAN relaxation of the glass in the DFT code, 6 runs (102 atoms): 193 to 798 s each on 16 vCPUs (AMD EPYC, Intel Xeon).", "levels of the glass in the DFT code, once with HSE06 and twice with dielectric-dependent PBE0, 6 runs (102 atoms): 221 to 523 s each on 16 vCPUs (AMD EPYC, Intel Xeon).", "melt and quench of the insulator on the channel with PET-MAD, 10 runs (281 atoms): 931 to 1,054 s each on 16 vCPUs (AMD EPYC, Intel Xeon).", "r²SCAN relaxation of the stack in the DFT code, 10 runs (377 atoms): 190 to 599 s each on 16 vCPUs (Intel Xeon)."]}